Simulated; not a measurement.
{"formula": "RhGe", "space_group": "Pnma", "property": "phonon-limited electrical resistivity", "method": {"name": "Harmonic phonons and their coupling to the electrons by linear response in r²SCAN, without spin–orbit coupling, and then the Boltzmann equation, whose result our own script scales to the converged plasma energy", "program": "dft", "known_error": "In our tests it gave 0.35 to 1.6 times the measured resistivities of 37 compounds, and typically 0.85 times."}, "notes": ["The mesh of phonons stands for a supercell 11 Å wide. The electrons' smearing of 0.4 eV, with which the phonons were calculated, can hide a weak charge-density wave. For the sums over the Fermi surface, the phonons and their coupling were interpolated onto a much denser mesh.", "The resistivity that is given without an axis is the inverse of the conductivity's mean over directions, the mean free path is a mean too, and the plasma energy a root mean square.", "In our tests on 20 superconductors, λ in r²SCAN was typically 1.5 times the value inferred from experiment."], "values": {"resistivity_300K_microohm_cm": 41, "resistivity_by_axis_300K_microohm_cm": {"a": 110, "b": 21, "c": 62}, "resistivity_rise_300K_percent_per_K": 0.35, "resistivity_77K_microohm_cm": 7.8, "resistivity_of_8nm_wire_along_best_of_three_axes_300K_microohm_cm": 26, "current_weighted_mean_free_path_300K_nm": 3.7, "drude_lifetime_300K_fs": 6.8, "electronic_thermal_conductivity_by_wiedemann_franz_300K_W_per_m_K": 18, "plasma_energy_eV": 4.2, "plasma_energy_by_axis_eV": {"a": 2.5, "b": 5.8, "c": 3.5}, "root_mean_square_fermi_speed_1e6_m_per_s": 0.47, "states_of_both_spins_at_fermi_level_per_eV_per_atom": 0.45, "electron_phonon_coupling_lambda": 0.63, "transport_electron_phonon_coupling": 0.66, "phonon_energy_below_which_half_of_the_transport_coupling_lies_meV": 9.9, "phonon_energy_below_which_half_of_the_resistivity_at_77K_lies_meV": 8.9}, "measured": ["Measured on RhGe (P213): resistivity 150 μΩ cm (300 K)."], "structure": {"cell": {"a": 5.654, "b": 3.334, "c": 6.412}, "sites": [["Rh", "4c", 0.0043, 0.25, 0.204], ["Ge", "4c", 0.1925, 0.25, 0.5664]], "relaxed_in": "r²SCAN", "starting_structure": "a measured one from the Crystallography Open Database"}, "ground_state": {"method": "r²SCAN", "program": "dft", "energy_above_hull_meV_per_atom": 0, "magnetic_order": "none"}, "notes_on_the_results": {"notes": ["In μΩ cm, the resistivity is 1207 times the transport coupling, λ_tr, over the square of the plasma energy in eV, times 0.97 for how fully 300 K excites the phonons, and times 0.93 for the rest: the current favours the states that scatter least, and the bands change within kT of the Fermi level. The rise with temperature and the value at 77 K are by Ziman's formula, which at 77 K lay 10 to 80% above the full Boltzmann equation in our tests.", "The wire is a square one along b, the best of three directions at right angles, whose walls scatter every electron diffusely. Wires in other directions may differ: in our two tests on cubic metals, they gave up to 7% more in NiAl, and about twice as much in ReO₃.", "The mean free path isn't scaled to the converged plasma energy, and its convergence with the mesh for the Fermi surface wasn't checked. With an eighth of the points on the mesh for the Fermi surface, the resistivity comes out 4% higher, and changes by up to 4% along single directions, and the wire's differs by 4%. The full mesh's density of states is within 3% of the converged one. The phonons' own mesh wasn't refined. At q = (0, 0.5, 0), q = (0, 0.5, 0.5), q = (0.5, 0, 0) and q = (0.5, 0, 0.5) in the reciprocal axes of the cell that is given, where a distortion would double the primitive cell, the phonons are merely interpolated, so an instability there could be missed."]}, "run_times": {"this_property": ["r²SCAN single point, 2 runs (8 atoms): 4 s (72 k-points) and 17 s (756 k-points) on 4 vCPUs (Intel Xeon 6975P-C).", "r²SCAN relaxation (8 atoms, 320 k-points, 2 steps): 7 s on 16 vCPUs (Intel Xeon).", "r²SCAN DFPT electron–phonon coupling with its ground state, Boltzmann resistivity and Eliashberg equations (8 atoms, 324 k-points, 12-point q-mesh, 6,144-point fine k- and q-mesh): 84 min on 60 vCPUs (Intel Xeon).", "Together these used 85 vCPU-hours."]}}